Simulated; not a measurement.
{"formula": "La2ScZrPt2", "space_group": "Ibam", "property": "optical response and colour of a metal", "method": {"name": "r²SCAN", "program": "dft", "known_error": "In our tests on 21 metals, its reflectance near 633 nm missed the measured one by 4 percentage points in the median, but by 19 to 28 in copper, TiN and AuAl₂, and in an earlier test by 38 in VN."}, "notes": ["The spectrum is that of independent particles, without local fields or spin–orbit coupling. The free electrons' damping isn't calculated, but taken as 0.1 eV. The transitions between bands are smeared by 0.1 eV, and their lifetimes, which would smooth peaks and dips, are left out.", "A reflectance is a flat surface's at normal incidence, and the colour is that of its mirror reflection in daylight. They and ε are means over polarisations. The film is free-standing and has that mean ε, and the sunlight is AM1.5G. The sphere is far smaller than the wavelength, and a value for a range is a mean over photon energy.", "r²SCAN misplaces the f levels of La, so the transitions from or to them are unreliable.", "The lowest plasmon is taken as the first energy at which ε₁ rises through zero with an ε₂ under 2, or under 5 if that zero is sharp. The strongest peak of energy loss can lie far higher. Over 8 eV ε₁ often grazes zero, so the plasmon can be many eV wide, and another zero could have counted. Its energy hasn't been tested against measurement."], "structure": {"cell": {"a": 6.669, "b": 13.692, "c": 6.672}, "sites": [["La", "8j", 0.245, 0.1894, 0], ["Sc", "4a", 0, 0, 0.25], ["Zr", "4b", 0.5, 0, 0.25], ["Pt", "8j", 0.2448, 0.4003, 0]], "relaxed_in": "r²SCAN", "starting_structure": "a calculated one from the Alexandria database"}, "values": {"unscreened_plasma_energy_of_free_electrons_eV": 3.5, "least_unscreened_plasma_energy_over_polarisations_eV": 3.23, "polarisation_of_plasmon_and_onset": "along b", "lowest_plasmon_eV": 12.01, "interband_onset_eV": null, "reflectance_percent": {"450 nm": 47, "550 nm": 55, "633 nm": 55, "650 nm": 55}, "permittivity_at_633_nm": {"ε1": -0.99, "ε2": 18}, "interband_ε2": {"0.5 eV": 53, "0.75 eV": 21, "1 eV": 13, "1.25 eV": 18, "1.5 eV": 20, "2 eV": 18, "3 eV": 9.0, "5 eV": 10}, "plasmonic_quality_−ε1/ε2_at_633_nm": 0.05, "colour_CIELAB": {"L*": 78, "a*": -3, "b*": 7, "C*": 8}, "sunlight_absorbed_by_an_opaque_piece_percent": 45, "daylight_through_a_10_nm_film_percent": 26, "width_of_hyperbolic_range_eV": 0.0, "absorption_of_a_small_sphere_in_water_um2_per_um3": {"400 to 700 nm": 20, "700 to 1350 nm": 6.4}, "mean_interband_ε2_from_800_to_2500_nm": 21}, "ground_state": {"method": "r²SCAN", "program": "dft", "energy_above_hull_meV_per_atom": 0, "magnetic_order": "none"}, "notes_on_the_results": {"notes": ["The free electrons' plasma energy is 3.50 eV (3.2 along a, 3.8 along b and 3.4 along c). The plasmon is given for light polarised along b, where the crystal conducts best. That polarisation's ε₁ first rises through zero at 1.24 eV, but with an ε₂ of 22 that is too damped to count as a plasmon. The lowest zero that is sharp, or has little loss, is the plasmon at 12.01 eV.", "Up to 8 eV, the mean ε₂ of the transitions between bands has local peaks of 22 at 1.7 eV and 12 at 4.8 eV. For light polarised along b, the ε₂ of the transitions between bands is already over 1 at 0.3 eV, the lowest energy that is looked at, so no onset is given. A clear window, in which it stays under 1 just above the plasmon, is looked for only where the plasmon lies under 5 eV.", "At 633 nm, by axis, ε is 2.4 + 19i along a, −7.3 + 17i along b and 1.9 + 19i along c. Depending on the polarisation, it reflects 51% along a, 61% along b and 52% along c, a contrast of 10 points.", "The absorption of a small sphere of it in water has no strong, clear peak between 0.5 and 5 eV, but rises to 53 μm² per μm³ by 5 eV. The sphere's plasmon needs ε₁ near −3.5 and a small ε₂.", "From 1.34 eV to 2.25 eV, ε₁ is negative for one polarisation and positive for another, and that is the widest of several such stretches. But to count as hyperbolic it has to be larger in size than ε₂ in both, and no such range is 0.05 eV wide. Within that stretch it comes nearest at 1.70 eV, where ε is 6.9 + 22i along a, −7.8 + 24i along b and 7.4 + 22i along c."]}, "run_times": {"this_property": ["r²SCAN single point with independent-particle optics (12 atoms, 200 k-points, 100-point k-mesh for the optics, 257 bands, k·p interpolation between the k-points): 3.1 min on 4 vCPUs (AMD EPYC)."]}}